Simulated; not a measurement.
{"formula": "LaRh", "space_group": "Pnma", "property": "optical response and colour of a metal", "method": {"name": "r²SCAN", "program": "dft", "known_error": "In our tests on 21 metals, its reflectance near 633 nm missed the measured one by 4 percentage points in the median, but by 19 to 28 in copper, TiN and AuAl₂, and in an earlier test by 38 in VN."}, "notes": ["The spectrum is that of independent particles, without local fields or spin–orbit coupling. The free electrons' damping isn't calculated, but taken as 0.1 eV. The transitions between bands are smeared by 0.1 eV, and their lifetimes, which would smooth peaks and dips, are left out.", "A reflectance is a flat surface's at normal incidence, and the colour is that of its mirror reflection in daylight. They and ε are means over polarisations. The film is free-standing and has that mean ε, and the sunlight is AM1.5G. The sphere is far smaller than the wavelength, and a value for a range is a mean over photon energy.", "r²SCAN misplaces the f levels of La, so the transitions from or to them are unreliable.", "The lowest plasmon is taken as the first energy at which ε₁ rises through zero with an ε₂ under 2, or under 5 if that zero is sharp. The strongest peak of energy loss can lie far higher. Over 8 eV ε₁ often grazes zero, so the plasmon can be many eV wide, and another zero could have counted. Its energy hasn't been tested against measurement."], "values": {"unscreened_plasma_energy_of_free_electrons_eV": 2.66, "least_unscreened_plasma_energy_over_polarisations_eV": 2.16, "polarisation_of_plasmon_and_onset": "along b", "lowest_plasmon_eV": 10.54, "interband_onset_eV": null, "reflectance_percent": {"450 nm": 57, "550 nm": 57, "633 nm": 60, "650 nm": 61}, "permittivity_at_633_nm": {"ε1": -0.38, "ε2": 29}, "interband_ε2": {"0.5 eV": 50, "0.75 eV": 53, "1 eV": 34, "1.25 eV": 31, "1.5 eV": 31, "2 eV": 28, "3 eV": 18, "5 eV": 8.1}, "plasmonic_quality_−ε1/ε2_at_633_nm": 0.01, "colour_CIELAB": {"L*": 80, "a*": 3, "b*": 1, "C*": 3}, "sunlight_absorbed_by_an_opaque_piece_percent": 42, "daylight_through_a_10_nm_film_percent": 18, "width_of_hyperbolic_range_eV": 0.0, "absorption_of_a_small_sphere_in_water_um2_per_um3": {"400 to 700 nm": 12, "700 to 1350 nm": 3.7}, "mean_interband_ε2_from_800_to_2500_nm": 39}, "structure": {"cell": {"a": 7.645, "b": 4.151, "c": 5.959}, "sites": [["La", "4c", 0.1783, 0.25, 0.1506], ["Rh", "4c", 0.0561, 0.25, 0.6562]], "relaxed_in": "r²SCAN", "starting_structure": "a calculated one from the Alexandria database"}, "ground_state": {"method": "r²SCAN", "program": "dft", "energy_above_hull_meV_per_atom": 62, "magnetic_order": "none"}, "notes_on_the_results": {"notes": ["The free electrons' plasma energy is 2.66 eV (2.5 along a, 3.2 along b and 2.2 along c). The plasmon is given for light polarised along b, where the crystal conducts best. That polarisation's ε₁ first rises through zero at 0.38 eV, but with an ε₂ of 69 that is too damped to count as a plasmon. The lowest zero that is sharp, or has little loss, is the plasmon at 10.54 eV.", "Up to 8 eV, the mean ε₂ of the transitions between bands has a local peak of 55 at 0.6 eV. For light polarised along b, the ε₂ of the transitions between bands is already over 1 at 0.3 eV, the lowest energy that is looked at, so no onset is given. A clear window, in which it stays under 1 just above the plasmon, is looked for only where the plasmon lies under 5 eV.", "At 633 nm, by axis, ε is 5.6 + 33i along a, −5.7 + 33i along b and −1.0 + 22i along c. Depending on the polarisation, it reflects 59% along a, 64% along b and 56% along c, a contrast of 8 points.", "The absorption of a small sphere of it in water has no strong, clear peak between 0.5 and 5 eV, but rises to 64 μm² per μm³ by 5 eV. The sphere's plasmon needs ε₁ near −3.5 and a small ε₂.", "From 1.82 eV to 2.75 eV, ε₁ is negative for one polarisation and positive for another, and that is the widest of several such stretches. But to count as hyperbolic it has to be larger in size than ε₂ in both, and no such range is 0.05 eV wide. Within that stretch it comes nearest at 1.96 eV, where ε is 5.6 + 33i along a, −5.8 + 33i along b and −1.0 + 22i along c.", "The remaining notes are on the crystal's structure and ground state.", "The crystal lies 62 meV per atom above another structure of this formula, one from Alexandria in space group P6_3/mmc.", "Another structure of this formula, one from the Materials Project in space group Cmcm, lies 19 meV per atom below the crystal."]}, "run_times": {"this_property": ["r²SCAN single point with independent-particle optics (8 atoms, 320 k-points, 160-point k-mesh for the optics, 180 bands, k·p interpolation between the k-points): 93 s on 4 vCPUs (Intel Xeon)."]}}